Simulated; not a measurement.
{"subject": "SiGe with Mg on 6.25% of the Si sites (1.5×10²¹ cm⁻³)", "series": ["Dopants on 6.25% of the Si sites of SiGe (1.5×10²¹ cm⁻³)", "Mg on Si in SiGe"], "host": {"name": "SiGe", "space_group": "F-43m", "conventional_vectors_ang": {"a": [5.547, 0.0, 0.0], "b": [0.0, 5.547, 0.0], "c": [0.0, 0.0, 5.547]}, "about": "Its lattice was relaxed beforehand in our DFT code, with r²SCAN. It's an ordered model of an alloy whose real crystals are usually disordered.", "conduction_edge_at": "0.83 of the way from Γ to X", "valence_edge_at": "Γ"}, "cell": {"about": "One neutral dopant in a periodic cell with the undoped lattice, so the dopants form an ordered array, all of them substitutional, with no pairs, clusters or compensating defects. It doesn't show whether so much can be dissolved, or how much of it would be active in a real sample. In particular, one neutral dopant can't form a negative DX centre by taking another's electron.", "formula": "Ge16Si15Mg", "nearest_dopants_apart_ang": 9.6, "vectors_ang": [[-5.547, 5.547, 5.547], [5.547, -5.547, 5.547], [5.547, 5.547, -5.547]]}, "structure": {"method": "r²SCAN in VASP 6.6.1 (our patched build), on a k-mesh of 3×3×3, through Γ, with our own optimiser. PBEsol first relaxed 6 starts with no symmetry in a cell of 64 atoms: the dopant on its site, with its neighbours moved out or in, with a bond broken in either of two ways, and shaken. r²SCAN then relaxed the lowest few there, each with the symmetry that it nearly had, and the best once more with no symmetry and a bond stretched. The lowest, and up to three others that might be lower at this concentration, were then relaxed in this cell. A form with less symmetry is taken only if it's lower by about 0.03 eV. In r²SCAN, a dopant whose valence differs from the replaced atom's began with a moment, and unless one is given lost it, or was lower without it. A hybrid's own relaxation, which wasn't run, might trap a carrier that this leaves free.", "site": "Si site, beside 4 Ge", "point_group": "-43m", "keeps_the_site's_symmetry": true, "dopant's_move_ang": 0.0, "bonds_ang": ["Ge 2.551", "Ge 2.551", "Ge 2.551", "Ge 2.551"], "the_replaced_atom's_bonds_ang": ["Ge 2.402", "Ge 2.402", "Ge 2.402", "Ge 2.402"], "atoms_near_the_dopant_ang": ["Mg 0.000 0.000 0.000", "Ge -1.473 1.473 1.473", "Ge -1.473 -1.473 -1.473", "Ge 1.473 1.473 -1.473", "Ge 1.473 -1.473 1.473", "Si 0.012 -2.792 2.792", "Si 0.012 2.792 -2.792", "Si -2.792 0.012 2.792", "Si 2.792 2.792 -0.012", "Si 2.792 -0.012 2.792", "Si -2.792 2.792 0.012", "Si -0.012 2.792 2.792", "Si -0.012 -2.792 -2.792", "Si 2.792 0.012 -2.792", "Si 2.792 -2.792 0.012", "Si -2.792 -0.012 -2.792", "Si -2.792 -2.792 -0.012"]}, "lattice_strain": {"method": "r²SCAN in VASP 6.6.1 (our patched build): the doped cell's stress, less the undoped cell's and corrected for the plane waves' cutoff and the forces left on its atoms, over the host's stiffness. This is the strain that would free the cell, to first order, averaged over the dopant's orientations. It includes the free carriers' own effect. The bands below are at the undoped lattice, and the gap's further change is the undoped host's under this strain, in r²SCAN.", "known_error": "Against measured lattices, for 17 dopants in Si, Ge, diamond, GaAs, GaSb and two oxides, the median error in the strain over the dopants' density was 0.25 Å³, or 9%, with every sign right, which passed our check. In those oxides, Nb's in SrTiO₃ was 1% too large, and Sn's in In₂O₃ 37% too small. It has no layered host.", "mean_linear_strain_percent": 0.493, "linear_strain_over_the_dopants'_density_ang3": 3.37, "gap's_further_change_eV": 0.023}, "bands": {"method": "Each method is a self-consistent run in VASP 6.6.1 (our patched build) on the structure above, with a Gaussian smearing of 0.08 eV and no spin–orbit coupling. Our own script unfolds its orbitals by projecting them on the host's Bloch states. A doped cell's band edge is where most of the weight of the host's edge state has gone, so the dopant's own states may lie in the gap beyond it. Where the dopant splits degenerate states, an edge or valley is the mean of those that fold onto one k-point of the cell. Changes are from the same cell with no dopant, and an edge's own shift is against the mean potential at the cores of the host's atoms beyond the dopant's neighbours. A share on an atom is that of the weight within all the atoms' spheres. Carriers count as free where over half of their orbital (or 35%, if that gives a whole number of them) lies on the host's few states nearest the edge, or nearly all on its nearest dozen, and the edge itself holds some. Two filled orbitals that share one such state evenly count as one. The plane waves reach 330 eV, with the PAW files Ge_GW, Mg_GW and Si_GW. The undoped host's Fermi surface for that many carriers comes from fine k-meshes of its primitive cell, in the same method, at 0 K, and gives the rigid bands' values. The unfolded band's shift and slope at 4 pairs of k-points then give the values with the dopant, and those with the same carriers in a uniform background in its place. Those points lie away from the array's Bragg planes, on HSE06's surface for the nearest of 0.5, 1, 2 or 3 carriers in the cell. An ordered array also slows an orbital just by mixing in the host's states that it folds nearby, as a random alloy wouldn't. So the slope is divided by that which the same mixture of up to 14 of the nearest would have in the rigid bands. The Fermi level and the edges keep the array's repulsion between those states, except among nearly level ones, whose mean is taken. The optical mass is ne²/ε₀ωp², with ωp unscreened, so a measured plasma edge lies lower by about √ε∞. It has no enhancement by phonons. None of these functionals has the carriers' dynamical screening, which narrows a real doped crystal's gap, and only the hybrid has part of their exchange. The array folds host states near the valence edge onto each other, and the dopant's self-consistent potential mixes them. The scattering potential is the root-mean-square matrix element between those that first become nearly level, about 0.36 eV from the edge and 0.80 Å⁻¹ apart, times the cell's volume. Where a second band is nearly level at the same wavevector, the mean includes the element with it too, which may be zero by symmetry. In the Born approximation the rate of scattering between them goes as its square. It isn't a mobility, and says nothing of scattering between other states. It's left out where the dopant mixes them strongly with further levels. Levels are from the doped cell's valence edge, and their ranges are over the k-points that were run. The dopant's own are the states with over a quarter of their weight on it, within the energies that were looked at. For these levels, an edge that isn't well defined is taken as the undoped cell's, aligned by the potential at the cores, or, in a cell with no free carriers or partly filled band, as its lowest empty level, if that is higher.", "known_error": "The masses missed our check against measured plasma energies: for 10 pairs of host and dopant, HSE06's median error was 32%, and the meta-GGAs' 19 to 34%. In HSE06, Mo in In₂O₃ got no mass, and counts as a miss. P in Ge was within 1%, Sn in In₂O₃ about 10% too light, C in GaAs 45% too heavy, and Nb in SrTiO₃ 65% too light. Two labs' masses for Al in ZnO themselves differ by a factor of 1.8. The rise of the absorption edge, or of the Fermi level over the valence edge, missed our check: for 10 donors in oxides and GaN, HSE06's was always above the measured one, by a median of 0.24 eV, or 82%, and the meta-GGAs' by 0.23 to 0.29 eV. It had the right order in 39 of the 41 pairs of one lab's samples that differ by over 0.05 eV. The gap's narrowing by carriers missed our check: for Si in β-Ga₂O₃ and Zn in GaAs, HSE06 gave only about 12% of that inferred from measurements, and the meta-GGAs about 5%. Which of a dopant's carriers are bound, and its own levels, weren't checked against measurements, and one dopant in a cell can't be a mixture of charge states. Mo on 6.25% of In₂O₃'s In sites has no free electrons here in HSE06, though measured Mo-doped films have 2 to 5×10²⁰ cm⁻³. In our tests on F in ZnO and Al in Si, a cutoff of 620 eV with finer grids moved the meta-GGAs' change of gap, Fermi level and mass by at most 1%. For Al in 54 atoms of Si, a finer k-mesh moved HSE06's by 3%, 1% and under 1%. The array's shape matters. For 147 dopants in two shapes of cell, scaled to one concentration, r²SCAN's change of gap differed by a median of 0.012 eV (28% of it), and for one in ten by over 0.04 eV, or more than its own size. Between two shapes of cell, for 120 donors and acceptors in r²SCAN, the dopant's effect on the Fermi level differed by a median of 0.006 eV (2% of its depth), and for one in ten by over 0.04 eV (9%). Its effect on the mass differed by under 4% of the mass for nine in ten.", "HSE06, a screened hybrid": {"k_mesh": "2×2×2, shifted off Γ", "spin": "It was started with a moment, and the array's moments are all parallel. An edge's level is the two spins' mean.", "outcome": "The dopant mixes so strongly with the host's valence band that its holes are neither clearly free nor clearly bound, so they are given no number, Fermi level or mass.", "moment_bohr_magnetons": {"in_the_dopant's_sphere": 0.06, "in_its_neighbours'": 0.57}, "undoped_gap_eV": 1.091, "conduction_edge": {"shift_eV": 0.115, "weight_kept_percent": 95, "on_the_dopant_percent": 0.9, "minority_spin_over_majority_eV": 0.039}, "valence_edge": {"note": "It isn't well defined, since the dopant spreads its weight over levels that lie well apart.", "split_in_the_minority_spin_between": [{"shift_eV": -0.645, "weight_percent": 33}, {"shift_eV": 0.71, "weight_percent": 63}]}, "next_valleys": [{"band": "conduction", "at": "L", "from_the_edge_when_undoped_eV": 0.426, "change_eV": null}], "impurity_bands_in_the_gap": [{"spin": "minority", "range_at_its_few_k_points_eV": [-0.04, 0.71], "on_the_dopant_percent": 5, "on_its_neighbours_percent": 44, "can_hold_electrons": 2}], "energies_looked_at_eV": [-0.9, 3.1], "notes": ["Its k-mesh is too coarse to give a wide band's mean level or filling, and may part one such band into several entries."]}, "r²SCAN, a meta-GGA": {"k_mesh": "6×6×6, shifted off Γ", "spin": "It was started with a moment, and lost it.", "outcome": "Each dopant gives 2 free holes to the host's valence band, or 2.9×10²¹ cm⁻³.", "undoped_gap_eV": 0.774, "gap_change_eV": -0.258, "conduction_edge": {"shift_eV": 0.149, "weight_kept_percent": 94, "on_the_dopant_percent": 0.8}, "valence_edge": {"shift_eV": 0.407, "weight_kept_percent": 75, "on_the_dopant_percent": 2.5, "split_between": [{"shift_eV": -0.741, "weight_percent": 21}, {"shift_eV": 0.407, "weight_percent": 75}]}, "next_valleys": [{"band": "conduction", "at": "L", "from_the_edge_when_undoped_eV": 0.421, "change_eV": null}], "free_holes": {"undoped_in_a_uniform_background": {"gap_change_eV": 0.064, "fermi_level_below_the_valence_edge_eV": 0.668, "optical_mass_in_electron_masses": 0.391, "unscreened_plasma_energy_eV": 3.21}, "undoped_with_rigid_bands": {"fermi_level_below_the_valence_edge_eV": 0.673, "optical_mass_in_electron_masses": 0.387, "unscreened_plasma_energy_eV": 3.23, "states_at_the_fermi_level_per_eV_cm3": 7.8e+21}, "rigid_bands'_change_with_spin_orbit_coupling": {"fermi_level's_depth_eV": 0.057, "optical_mass_percent": 3}}, "scattering_potential_for_holes_eV_ang3": 200.0, "notes": ["We couldn't follow the unfolded band at the sampled k-points, where the dopant mixes strongly with it or another band crosses it, so it's given no Fermi level or mass.", "It may also have a state with a moment, as another method does. Their energies weren't compared."]}, "TASK, a meta-GGA made for band gaps": {"k_mesh": "6×6×6, shifted off Γ", "spin": "It was started with a moment, and lost it.", "outcome": "Each dopant gives 2 free holes to the host's valence band, or 2.9×10²¹ cm⁻³.", "undoped_gap_eV": 1.105, "gap_change_eV": -0.27, "conduction_edge": {"shift_eV": 0.154, "weight_kept_percent": 93, "on_the_dopant_percent": 0.6}, "valence_edge": {"shift_eV": 0.425, "weight_kept_percent": 77, "on_the_dopant_percent": 2.1, "split_between": [{"shift_eV": -0.838, "weight_percent": 20}, {"shift_eV": 0.425, "weight_percent": 77}]}, "next_valleys": [{"band": "conduction", "at": "L", "from_the_edge_when_undoped_eV": 0.541, "change_eV": null}], "free_holes": {"undoped_in_a_uniform_background": {"gap_change_eV": 0.07, "fermi_level_below_the_valence_edge_eV": 0.739, "optical_mass_in_electron_masses": 0.364, "unscreened_plasma_energy_eV": 3.33}, "undoped_with_rigid_bands": {"fermi_level_below_the_valence_edge_eV": 0.744, "optical_mass_in_electron_masses": 0.361, "unscreened_plasma_energy_eV": 3.35, "states_at_the_fermi_level_per_eV_cm3": 7e+21}}, "scattering_potential_for_holes_eV_ang3": 210.0, "notes": ["We couldn't follow the unfolded band at the sampled k-points, where the dopant mixes strongly with it or another band crosses it, so it's given no Fermi level or mass.", "It may also have a state with a moment, as another method does. Their energies weren't compared."]}, "LAK, a meta-GGA made for gaps and bonding": {"k_mesh": "6×6×6, shifted off Γ", "spin": "It was started with a moment, and lost it.", "outcome": "Each dopant gives 2 free holes to the host's valence band, or 2.9×10²¹ cm⁻³.", "undoped_gap_eV": 1.112, "gap_change_eV": -0.305, "conduction_edge": {"shift_eV": 0.149, "weight_kept_percent": 94, "on_the_dopant_percent": 0.8}, "valence_edge": {"shift_eV": 0.454, "weight_kept_percent": 73, "on_the_dopant_percent": 2.9, "split_between": [{"shift_eV": -0.706, "weight_percent": 24}, {"shift_eV": 0.455, "weight_percent": 73}]}, "next_valleys": [{"band": "conduction", "at": "L", "from_the_edge_when_undoped_eV": 0.45, "change_eV": null}], "free_holes": {"undoped_in_a_uniform_background": {"gap_change_eV": 0.059, "fermi_level_below_the_valence_edge_eV": 0.655, "optical_mass_in_electron_masses": 0.406, "unscreened_plasma_energy_eV": 3.15}, "undoped_with_rigid_bands": {"fermi_level_below_the_valence_edge_eV": 0.66, "optical_mass_in_electron_masses": 0.402, "unscreened_plasma_energy_eV": 3.17, "states_at_the_fermi_level_per_eV_cm3": 7.8e+21}}, "scattering_potential_for_holes_eV_ang3": 220.0, "notes": ["We couldn't follow the unfolded band at the sampled k-points, where the dopant mixes strongly with it or another band crosses it, so it's given no Fermi level or mass.", "It may also have a state with a moment, as another method does. Their energies weren't compared."]}}, "run_times": ["PBEsol relaxation of a doped cell in VASP, 6 runs (64 atoms): 205 to 863 s each on 8 vCPUs (AMD EPYC, Intel Xeon).", "r²SCAN relaxation of a doped cell in VASP (64 atoms): 389 s on 16 vCPUs (Intel Xeon).", "r²SCAN relaxation of a doped cell in VASP (64 atoms): 839 s on 32 vCPUs (AMD EPYC).", "r²SCAN relaxation of a doped cell in VASP (32 atoms): 547 s on 8 vCPUs (AMD EPYC).", "r²SCAN stress of the doped cell in VASP (32 atoms): 969 s on 8 vCPUs (AMD EPYC).", "r²SCAN stress of the undoped cell in VASP (32 atoms): 295 s on 8 vCPUs (AMD EPYC).", "r²SCAN bands of the doped cell in VASP (32 atoms): 443 s on 16 vCPUs (AMD EPYC).", "r²SCAN bands of the undoped cell in VASP (32 atoms): 330 s on 16 vCPUs (Intel Xeon).", "r²SCAN bands of the undoped cell with carriers in a uniform background in VASP (32 atoms): 178 s on 16 vCPUs (AMD EPYC).", "TASK bands of the doped cell in VASP (32 atoms): 627 s on 16 vCPUs (AMD EPYC).", "TASK bands of the undoped cell in VASP (32 atoms): 312 s on 16 vCPUs (AMD EPYC).", "TASK bands of the undoped cell with carriers in a uniform background in VASP (32 atoms): 210 s on 16 vCPUs (AMD EPYC).", "LAK bands of the doped cell in VASP (32 atoms): 373 s on 16 vCPUs (Intel Xeon).", "LAK bands of the undoped cell in VASP (32 atoms): 287 s on 16 vCPUs (AMD EPYC).", "LAK bands of the undoped cell with carriers in a uniform background in VASP (32 atoms): 185 s on 16 vCPUs (AMD EPYC).", "HSE06 bands of the doped cell in VASP (32 atoms): 697 s on 32 vCPUs (AMD EPYC).", "HSE06 bands of the undoped cell in VASP (32 atoms): 601 s on 32 vCPUs (AMD EPYC).", "HSE06 bands of the undoped cell with carriers in a uniform background in VASP (32 atoms): 289 s on 32 vCPUs (AMD EPYC)."]}